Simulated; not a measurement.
{"material": "amorphous SiO₂/largely crystalline HfO₂ with an oxide layer of 75% Mg and 25% Ba", "family": "dipole layers between amorphous silica and largely crystalline hafnia", "design": {"dopant": "Mg", "codopant": "Ba", "share": 25}, "added_cations_1e14_per_cm2": {"Ba": 1.81, "Mg": 5.44}, "method": "Learned potentials made this structure. NEP89 quenched the two films, and PET-MAD relaxed them, and then, with every mass set to 25 u, melted the middle of the stack at 5000 K, held it at 3200 K for 4.5 ps, cooled it to 1400 K in 9 ps and then to 100 K, and relaxed it. r²SCAN at 500 eV (PAW, Γ point, dipole correction) then relaxed it for up to 12 steps, towards 0.12 eV/Å. Atoms tagged 0 stayed where the potentials put them, and those tagged 2 moved as one body. The undoped stacks' and crystalline oxides' values were calculated beforehand in the DFT code, with the same PAW files. A threshold shift is the vacuum step of a blank, which is the same stack with a layer of HfO₂, less this stack's.", "check_against_measurements": "This method missed its check: for six elements, differences between mean shifts were 0.32 V off, where 0.25 was allowed and predicting no change gives 0.44. That supports a large change's direction, and not its size. The other quantities are unchecked. No measured shift was compared for Ba.", "limits": "There is no silicon channel, gate metal or fixed charge, and the layer was put at the interface by hand. The potentials have no explicit long-range electrostatics. PET-MAD's energies favour large dipoles more than r²SCAN's do, so it probably exaggerates differences between layers. The slab's free faces can set its gap. The melt's height is fixed by an assumed volume for each oxide, which the added thickness mostly repeats.", "note": "This is one small glass. Its step scatters from glass to glass by 0.6 to 1.2 V, depending on the layer, so only the mean of many is a prediction. A state's shares are as the DFT code divides it among the atoms, and another division would give other shares.", "zero_of_the_shifts": "The blank only adds HfO₂ to HfO₂, which should shift nothing, yet its vacuum step lies 0.26 ± 0.05 V from that of the stack with no layer, for an unknown cause. So the zero of these shifts is unsure by about that much, and those from the blank were mostly more negative than the measured ones.", "threshold_shift_of_all_cells_V": {"mean": -0.705, "standard_error": 0.079, "cells": 128, "mean_from_the_stack_with_no_layer": -0.441}, "r2SCAN": {"vacuum_step_hafnia_less_silica_eV": -1.742, "slab_gap_eV": 3.38, "highest_filled_state_shares": {"O": 0.94, "Si": 0.02, "Hf": 0.02, "Ba": 0.01, "Mg": 0.02}, "lowest_empty_state_shares": {"O": 0.39, "Si": 0.0, "Hf": 0.61, "Ba": 0.0, "Mg": 0.0}, "threshold_shift_V": 0.183, "largest_force_left_eV_per_angstrom": 0.047, "dopants": {"Ba": {"effective_coordination_number": 5.97, "oxygen_bond_angstrom": 2.805, "share_of_its_oxygens_on_Si": 0.5, "share_of_its_oxygens_on_Hf": 0.58}, "Mg": {"effective_coordination_number": 4.3, "oxygen_bond_angstrom": 2.026, "share_of_its_oxygens_on_Si": 0.5, "share_of_its_oxygens_on_Hf": 0.5}}, "Si_O_Si_bridges": 43, "oxygens_on_one_Si": 10, "O_O_bonds": 0}, "structure_from_the_learned_potentials": {"cell_angstrom": [10.5, 10.5, 28.0], "elements": "O O Si O O O O Si Si O O Si O O O Si O O Si Si Si O O Si O O O Si O O Si Si O O O O O Si Si O O O Si Si O O Si O O Si O O O O O O O O O Si O Si Si O O O O Si Si O O Si O Hf O Hf O Hf Hf O O Hf Hf O O O O Hf O O O O O O O Hf O Hf O Hf O Hf O O Hf O O Hf O O O Hf O Hf O O O O O Hf O O O Hf O O O O Hf Hf O Hf Hf Hf O O O Hf O O O O O Hf O O Ba Mg Mg O O O O Mg Mg Ba Mg O Mg O", "tags": "0111010001010011100100100000110011000100101011101110101000011010111101111122111211212222112221121111121221112222222211111211121212211212222112221111111111111111", "positions_angstrom": [[2.293, 9.936, 7.096], [7.609, 0.571, 10.034], [5.532, 7.651, 11.935], [2.914, 5.271, 10.982], [10.026, 10.475, 7.301], [9.241, 5.353, 11.528], [7.614, 9.796, 5.992], [3.198, 8.731, 6.501], [0.568, 2.601, 8.569], [0.726, 1.06, 13.647], [9.346, 1.275, 5.204], [1.97, 0.333, 12.954], [1.461, 1.271, 8.576], [9.196, 4.045, 5.335], [4.881, 2.189, 12.777], [6.761, 6.229, 9.623], [5.701, 9.148, 12.381], [6.15, 9.936, 8.148], [1.002, 10.329, 7.995], [7.978, 4.243, 11.565], [3.392, 6.002, 7.377], [3.493, 7.612, 7.654], [7.284, 4.137, 12.982], [0.441, 7.893, 5.701], [5.853, 1.203, 6.186], [0.282, 7.858, 7.343], [1.754, 5.787, 7.444], [6.083, 5.442, 6.643], [8.208, 6.992, 9.729], [4.964, 0.626, 10.484], [0.398, 6.431, 8.153], [9.341, 2.633, 6.125], [7.003, 4.762, 10.339], [3.937, 3.002, 10.338], [2.081, 8.043, 5.429], [0.166, 2.857, 7.027], [4.703, 9.292, 6.02], [3.05, 4.199, 9.74], [6.062, 10.117, 6.531], [10.09, 9.16, 5.12], [2.63, 1.297, 11.768], [6.029, 2.026, 8.647], [2.98, 5.95, 12.509], [9.2, 10.286, 5.896], [0.738, 9.466, 9.423], [1.524, 3.726, 9.277], [0.248, 9.477, 10.977], [9.614, 5.577, 7.557], [9.777, 0.285, 11.22], [4.15, 1.759, 11.389], [9.711, 2.253, 9.348], [6.267, 6.156, 8.086], [6.685, 6.775, 12.713], [4.55, 5.86, 6.176], [1.412, 9.515, 12.091], [10.116, 6.56, 5.189], [7.469, 5.895, 5.87], [5.995, 3.833, 6.647], [8.076, 2.392, 7.104], [6.129, 0.585, 9.364], [3.987, 7.256, 12.431], [9.087, 5.544, 5.981], [8.894, 1.443, 10.47], [3.85, 4.76, 8.347], [5.062, 7.633, 17.978], [3.733, 5.0, 13.641], [5.664, 7.136, 10.389], [9.5, 6.706, 10.653], [6.465, 2.39, 7.129], [8.502, 2.68, 11.442], [0.329, 6.484, 9.732], [7.224, 6.682, 14.263], [6.39, 5.001, 19.093], [8.21, 0.569, 18.668], [4.63, 0.536, 20.871], [8.123, 1.798, 22.45], [2.32, 6.486, 16.776], [1.311, 5.796, 18.502], [3.064, 3.247, 17.356], [6.368, 2.949, 22.879], [2.552, 1.62, 18.412], [6.13, 8.94, 16.53], [9.869, 4.384, 21.347], [9.776, 9.736, 19.2], [4.63, 5.786, 20.865], [9.876, 0.507, 22.824], [1.119, 0.541, 20.866], [4.624, 7.045, 22.447], [3.189, 10.472, 13.948], [7.128, 8.123, 14.983], [9.878, 8.199, 22.877], [8.126, 8.514, 21.064], [4.627, 8.513, 21.058], [6.367, 10.253, 19.087], [4.963, 2.408, 18.031], [4.623, 1.798, 22.45], [3.264, 2.616, 15.561], [4.505, 5.961, 18.81], [8.2, 10.1, 16.905], [6.324, 3.641, 17.152], [4.336, 8.001, 15.599], [1.12, 1.799, 22.448], [8.132, 4.777, 17.06], [1.119, 3.265, 21.057], [1.122, 7.049, 22.444], [2.916, 9.76, 19.278], [1.134, 4.048, 17.228], [9.677, 3.314, 17.383], [6.379, 0.508, 22.821], [4.622, 3.26, 21.055], [2.872, 5.756, 22.809], [9.875, 9.636, 21.35], [8.118, 5.791, 20.866], [2.871, 4.379, 21.344], [8.12, 3.264, 21.059], [1.114, 5.789, 20.863], [4.539, 4.809, 17.065], [2.93, 4.528, 19.187], [7.784, 7.669, 17.682], [9.642, 8.569, 17.036], [2.769, 7.125, 19.1], [2.873, 8.196, 22.875], [4.345, 10.012, 17.168], [4.466, 0.607, 18.758], [9.839, 4.594, 19.161], [6.373, 5.756, 22.823], [1.177, 9.302, 17.332], [6.373, 8.198, 22.88], [3.082, 8.31, 17.372], [6.378, 9.631, 21.352], [8.13, 0.541, 20.868], [1.117, 0.228, 18.749], [8.269, 6.014, 18.657], [6.371, 4.383, 21.349], [7.759, 2.398, 18.022], [9.87, 2.95, 22.877], [2.873, 0.507, 22.817], [8.124, 7.046, 22.451], [2.872, 2.948, 22.875], [9.488, 3.073, 15.454], [10.17, 1.535, 18.176], [1.125, 8.516, 21.053], [9.869, 5.757, 22.819], [2.876, 9.632, 21.35], [10.159, 6.915, 18.156], [10.004, 8.478, 15.169], [8.453, 0.216, 14.198], [4.606, 9.184, 13.986], [5.465, 3.915, 13.643], [1.495, 6.238, 13.078], [8.749, 6.097, 14.298], [9.896, 8.084, 11.476], [5.866, 10.396, 15.145], [8.04, 4.249, 14.807], [4.235, 6.028, 15.397], [1.242, 3.449, 14.093], [4.559, 1.348, 14.683], [6.307, 2.986, 15.334], [10.402, 7.139, 13.802], [6.23, 5.614, 15.014]]}, "structure_after_r2SCAN": {"cell_angstrom": [10.5, 10.5, 28.0], "elements": "O O Si O O O O Si Si O O Si O O O Si O O Si Si Si O O Si O O O Si O O Si Si O O O O O Si Si O O O Si Si O O Si O O Si O O O O O O O O O Si O Si Si O O O O Si Si O O Si O Hf O Hf O Hf Hf O O Hf Hf O O O O Hf O O O O O O O Hf O Hf O Hf O Hf O O Hf O O Hf O O O Hf O Hf O O O O O Hf O O O Hf O O O O Hf Hf O Hf Hf Hf O O O Hf O O O O O Hf O O Ba Mg Mg O O O O Mg Mg Ba Mg O Mg O", "tags": "0111010001010011100100100000110011000100101011101110101000011010111101111122111211212222112221121111121221112222222211111211121212211212222112221111111111111111", "positions_angstrom": [[2.293, 9.936, 7.096], [7.564, 0.575, 10.055], [5.514, 7.708, 11.783], [2.894, 5.343, 10.868], [10.026, 10.475, 7.301], [9.266, 5.302, 11.44], [7.614, 9.796, 5.992], [3.198, 8.731, 6.501], [0.568, 2.601, 8.569], [0.69, 1.093, 13.566], [9.346, 1.275, 5.204], [1.937, 0.366, 12.892], [1.461, 1.271, 8.576], [9.196, 4.045, 5.335], [4.86, 2.217, 12.646], [6.773, 6.231, 9.594], [5.712, 9.217, 12.162], [6.15, 9.936, 8.148], [1.002, 10.329, 7.995], [7.982, 4.227, 11.459], [3.392, 6.002, 7.377], [3.493, 7.612, 7.654], [7.224, 4.189, 12.834], [0.441, 7.893, 5.701], [5.853, 1.203, 6.186], [0.282, 7.858, 7.343], [1.754, 5.787, 7.444], [6.083, 5.442, 6.643], [8.205, 7.018, 9.73], [4.866, 0.615, 10.4], [0.398, 6.431, 8.153], [9.341, 2.633, 6.125], [7.035, 4.734, 10.222], [3.895, 3.022, 10.278], [2.081, 8.043, 5.429], [0.166, 2.857, 7.027], [4.703, 9.292, 6.02], [3.022, 4.221, 9.694], [6.062, 10.117, 6.531], [10.09, 9.16, 5.12], [2.562, 1.34, 11.691], [6.029, 2.026, 8.647], [2.963, 6.046, 12.366], [9.2, 10.286, 5.896], [0.744, 9.448, 9.406], [1.487, 3.743, 9.276], [0.247, 9.468, 10.949], [9.614, 5.577, 7.557], [9.76, 0.261, 11.173], [4.09, 1.768, 11.298], [9.698, 2.232, 9.323], [6.267, 6.156, 8.086], [6.677, 6.837, 12.54], [4.55, 5.86, 6.176], [1.408, 9.522, 12.056], [10.116, 6.56, 5.189], [7.469, 5.895, 5.87], [5.995, 3.833, 6.647], [8.076, 2.392, 7.104], [6.096, 0.58, 9.354], [3.969, 7.349, 12.302], [9.087, 5.544, 5.981], [8.876, 1.424, 10.435], [3.85, 4.76, 8.347], [5.026, 7.775, 17.716], [3.716, 5.071, 13.46], [5.619, 7.122, 10.276], [9.501, 6.697, 10.628], [6.465, 2.39, 7.129], [8.516, 2.661, 11.423], [0.338, 6.498, 9.726], [7.216, 6.764, 14.086], [6.36, 5.116, 18.766], [8.192, 0.681, 18.342], [4.6, 0.644, 20.525], [8.092, 1.906, 22.104], [2.323, 6.586, 16.445], [1.278, 5.9, 18.157], [3.032, 3.357, 17.044], [6.338, 3.057, 22.533], [2.522, 1.72, 18.078], [6.136, 9.052, 16.317], [9.838, 4.492, 21.002], [9.757, 9.837, 18.87], [4.599, 5.894, 20.52], [9.845, 0.616, 22.478], [1.088, 0.65, 20.521], [4.594, 7.154, 22.101], [3.183, 10.523, 13.845], [7.113, 8.211, 14.776], [9.848, 8.307, 22.531], [8.095, 8.622, 20.718], [4.597, 8.621, 20.713], [6.336, 10.34, 18.713], [4.925, 2.524, 17.747], [4.593, 1.906, 22.104], [3.235, 2.722, 15.265], [4.46, 6.084, 18.483], [8.192, 10.208, 16.602], [6.295, 3.752, 16.893], [4.339, 8.096, 15.341], [1.09, 1.907, 22.103], [8.125, 4.868, 16.744], [1.089, 3.374, 20.712], [1.091, 7.157, 22.098], [2.887, 9.86, 18.94], [1.108, 4.158, 16.891], [9.666, 3.404, 17.072], [6.348, 0.616, 22.476], [4.592, 3.368, 20.709], [2.841, 5.864, 22.464], [9.845, 9.744, 21.005], [8.088, 5.9, 20.521], [2.84, 4.487, 20.999], [8.089, 3.373, 20.714], [1.083, 5.897, 20.518], [4.506, 4.907, 16.775], [2.89, 4.64, 18.863], [7.756, 7.786, 17.419], [9.625, 8.684, 16.726], [2.718, 7.238, 18.762], [2.842, 8.304, 22.53], [4.294, 10.15, 16.828], [4.427, 0.717, 18.423], [9.828, 4.701, 18.835], [6.343, 5.864, 22.477], [1.149, 9.409, 16.997], [6.342, 8.306, 22.535], [3.053, 8.433, 17.036], [6.348, 9.74, 21.007], [8.1, 0.649, 20.523], [1.095, 0.332, 18.405], [8.255, 6.111, 18.328], [6.341, 4.491, 21.004], [7.746, 2.517, 17.75], [9.84, 3.058, 22.531], [2.842, 0.615, 22.472], [8.094, 7.154, 22.105], [2.841, 3.056, 22.529], [9.462, 3.13, 15.161], [10.142, 1.623, 17.84], [1.094, 8.624, 20.707], [9.838, 5.866, 22.474], [2.845, 9.74, 21.004], [10.13, 6.997, 17.781], [9.968, 8.633, 14.867], [8.414, 0.374, 13.96], [4.637, 9.287, 13.773], [5.41, 3.958, 13.481], [1.479, 6.326, 12.918], [8.743, 6.19, 14.1], [9.902, 8.068, 11.47], [5.896, 10.486, 14.91], [8.028, 4.348, 14.604], [4.209, 6.138, 15.146], [1.205, 3.529, 13.782], [4.567, 1.419, 14.539], [6.264, 3.027, 15.117], [10.386, 7.265, 13.567], [6.221, 5.693, 14.831]]}, "run_times": ["melt and quench of 2 cells with the learned potential PET-MAD, 64 runs (160 atoms): 1,922 to 4,741 s each on 4 vCPUs (AMD EPYC, Intel Xeon).", "r²SCAN relaxation, 128 runs (160 atoms): 96 to 1,049 s each on 16 vCPUs (AMD EPYC, Intel Xeon).", "HSE06 single point, 4 runs (160 atoms): 416 to 700 s each on 16 vCPUs (AMD EPYC, Intel Xeon)."]}